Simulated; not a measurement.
{"formula": "Cs2KBO3", "space_group": "C2", "property": "Bader charges", "method": {"name": "r²SCAN, with Bader's analysis of the density", "program": "our DFT code", "known_error": "In our tests on over 100 crystals, our DFT code's and VASP's mean charges of an element differed by 0.01 e in the median, and by about 0.3 e at most, in perchlorates, where our DFT code's match a calculation with all the electrons."}, "notes": ["A Bader charge is not an oxidation state: in a salt it's usually smaller, and in an alloy it also counts how the atoms share the space.", "Our own script averages the atoms' charges, and gives any maximum of the density on a bond between two like atoms of a non-metal or metalloid to those atoms.", "The remaining notes are on the crystal's structure and ground state.", "The gap in r²SCAN is typically 20 to 30% too narrow, by our tests."], "values": {"mean_charges_e": {"Cs": 0.83, "K": 0.82, "B": 2.36, "O": -1.61}, "mean_basin_volumes_Å3": {"Cs": 35.6, "K": 19.4, "B": 1.8, "O": 18.5}}, "structure": {"cell": {"a": 10.491, "b": 7.115, "c": 8.099, "beta": 101.94}, "sites": [["Cs", "2a", 0, 0, 0], ["Cs", "2b", 0, 0.338, 0.5], ["Cs", "4c", 0.1753, 0.8145, 0.6287], ["K", "4c", 0.1326, 0.4947, 0.9313], ["B", "4c", 0.2052, 0.7378, 0.2405], ["O", "4c", 0.096, 0.6286, 0.2478], ["O", "4c", 0.1961, 0.1642, 0.8328], ["O", "4c", 0.2177, 0.9211, 0.3018]], "relaxed_in": "r²SCAN", "starting_structure": "a calculated one from the Open Quantum Materials Database"}, "ground_state": {"method": "r²SCAN", "program": "our DFT code", "energy_above_hull_meV_per_atom": 18, "magnetic_order": "none"}, "run_times": {"this_property": ["Our DFT code, r²SCAN single point with Bader charges (14 atoms, 144 k-points): 10 s on 16 vCPUs (Intel Xeon)."]}}